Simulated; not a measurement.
{"subject": "Diffusion of one Au adatom on monolayer h-BN under 3% of biaxial tension", "series": ["Adatoms on monolayer h-BN under 3% of biaxial tension, in which the adatom changes", "Au adatoms on monolayer h-BN, under strain, in which the biaxial strain changes"], "substrate": "The cell has B₂₅N₂₅ and one adatom, in 12.87 × 12.87 Å at 60°, and is 15.5 Å high. The sheet is free-standing, with no atom held, and its unstrained r²SCAN+rVV10 lattice constant is 2.499 Å. The clean slab was relaxed in each semilocal method, also from one random shake, which found nothing lower by over 0.02 eV.", "method": {"r²SCAN+rVV10": "Plane-wave PAW in the DFT code, with a cutoff of 510 eV (the middle of a smooth one), 2 × 2 k-points centred on Γ, Gaussian smearing of 0.01 eV extrapolated to zero, and a dipole correction. Spin is collinear, with a free moment. Each site and saddle is converged to 0.03 eV/Å on DFT's own forces, and each saddle's DFT curvature along its path is negative or nearly zero, unless a doubt says otherwise. Forces had an SCF tolerance of 1e-6 eV an atom, which is looser than the default. Each energy had the default, and the program's search for lower electronic states.", "rev-vdW-DF2": "Converged in the same way at its own lattice constant (+0.4%), with a cutoff of 510 eV. Its points began at r²SCAN+rVV10's, and it had no search of its own for other sites or paths.", "PBEsol": "Converged in the same way at its own lattice constant (+0.2%), with a cutoff of 510 eV. Its points began at r²SCAN+rVV10's, and it had no search of its own for other sites or paths.", "HSE06+D3(BJ)": "Single points on r²SCAN+rVV10's structures, at 510 eV, with the search for lower electronic states. D3 has its published weights, under which its coefficients can jump along a path, so the barriers are HSE06's without it. Only each route's highest saddle was repeated.", "search": "The learned potential PET-MAD-S v1.6.0 and then PET-OMAD-S v1.0.0, corrected to this case's 18 r²SCAN+rVV10 points, proposed the structures. From 6 unlike places it found 1 site and traced 1 path between sites. Exchange with the surface's atoms isn't covered. Every energy here is DFT's, but which sites a saddle joins, and the stability of each point in other directions, rest on that corrected potential.", "left_out": "The energies have no zero-point or thermal part, and no spin–orbit coupling. The cell is neutral, and the surface has no defects but those named."}, "known_errors": ["Against 87 measured barriers on flat faces, mostly of metals, r²SCAN+rVV10's median error is 26% (0.08 eV), more often too high than too low, which misses our mark of 20%. Between cases that share an adatom or a substrate and differ by over 0.1 eV, it has the right order in 169 of 186 pairs, with a mean error of 47% of the mean difference. The measurements have errors too, and those of different laboratories sometimes differ severalfold. Only 9 of them aren't on metals (Ge(001), Si(001), TiO2(110), graphene), and there the median error is 31% (0.09 eV), or 26% in PBEsol.", "Against 26 measured adsorption energies of metal atoms, nearly all on metals, r²SCAN+rVV10's median error is 26% (0.53 eV; always guessing the measured median gives 15%), and it binds too strongly in 21. That misses our mark of 10%.", "A harder search from other starts, begun on another potential, was made for 10 random cases of this sort. It changed 1 of 8 barriers by over 0.03 eV (+0.03 eV), and 1 more had a value in only one of the searches. Rearranged structures are only met by chance, and it met one over 0.1 eV below the usual search's lowest in none of those cases. In one its lowest site was 0.4 eV (15%) higher.", "In 5 random cases on sheets, a wider cell changed barriers by a mean of 0.01 eV (2% of their mean size) and at most 0.02 eV, and adsorption energies by a mean of 0.03 eV (1% of their mean size) and at most 0.08 eV. In 1 case the larger cell gave no barrier."], "meanings": "An adsorption energy is from the clean slab and the free atom, and is negative where the atom binds. A barrier for hopping is the highest saddle on the lowest route that was found from the adatom's lowest site to a copy of it, less that site's energy. A structure counts as rearranged, and not as a site, if an atom of the slab has left its place, or if the adatom lies over 2 Å below where it would touch the slab from above (by covalent radii).", "energies_eV": {"barrier for hopping, in the easiest direction": {"r²SCAN+rVV10": 0.097, "rev-vdW-DF2": 0.034, "PBEsol": 0.041, "HSE06": 0.02}, "adsorption energy": {"r²SCAN+rVV10": -0.598, "rev-vdW-DF2": -0.429, "PBEsol": -0.484, "HSE06+D3(BJ)": -0.35}}, "agreement_between_methods": ["The barrier for hopping spans 0.077 eV among these 4 methods, or 160% of their mean size.", "The adsorption energy spans 0.248 eV among these 4 methods, or 53% of their mean size.", "They agree on the sign of each energy that more than one of them gives."], "rates_per_second": {"about": "At 25, 100, 250 and 400 °C, for crossing one copy of that saddle from the site that its barrier counts from, by transition-state theory with no tunnelling or recrossing. The prefactors haven't been checked against measurements, and an error of 0.1 eV in a barrier changes a rate 49-fold at 25 °C and 5.6-fold at 400 °C.", "hopping, in the easiest direction": {"prefactor": "6.2e12, 7.8e12, 1.1e13, 1.4e13 (assumed to be kT/h, so these rates may be tenfold off or more)", "note": "The barrier is under 3 kT from 25 °C in rev-vdW-DF2, PBEsol and HSE06, and from 250 °C in r²SCAN+rVV10. The motion is then no longer by separate hops, and the rate is only a scale.", "r²SCAN+rVV10": "1.4e11, 3.8e11, 1.3e12, 2.6e12", "rev-vdW-DF2": "1.7e12, 2.7e12, 5.1e12, 7.8e12", "PBEsol": "1.3e12, 2.2e12, 4.4e12, 6.9e12", "HSE06": "2.9e12, 4.2e12, 7.0e12, 9.9e12", "fastest_over_slowest": "20, 11, 5.5, 3.8"}}, "routes_in_r²SCAN+rVV10": {"barrier for hopping, in the easiest direction": "Routes of this height span the whole plane. On the corrected potential one of them has 1 move, of 2.6 Å, and advances by (-2.6, 0.0) Å."}, "sites_and_saddles_in_r²SCAN+rVV10": {"lowest site": {"place": "the site above N", "nearest_neighbours_A": "1 N at 2.36, 1 B at 2.79, 2 B at 2.80", "height_over_the_clean_slab's_outermost_atom_A": 2.37, "most_displaced_atom_of_the_slab": "B, by 0.03 Å", "adatom's_Bader_charge_e": -0.12, "adatom's_Hirshfeld_moment_muB": 0.8, "cell's_moment_muB": 1.0, "highest_filled_and_lowest_empty_level_at_the_sampled_k_points_from_the_vacuum_eV": {"r²SCAN+rVV10": [-5.4, -3.95], "HSE06+D3(BJ)": [-5.37, -3.48]}, "atoms_around_the_adatom_A": "Au 0.00 0.00 0.00; N 0.01 -0.01 -2.36; B 0.01 1.50 -2.35; B -1.30 -0.76 -2.35; B 1.31 -0.76 -2.35; N -1.28 2.23 -2.38; N 1.29 2.23 -2.38; N -2.57 -0.01 -2.38; N -1.28 -2.24 -2.38; N 2.58 -0.01 -2.38; N 1.30 -2.24 -2.38; B -2.57 1.48 -2.37; B 2.58 1.48 -2.37; B 0.01 -2.98 -2.37"}, "saddle of the hop": {"energy_over_the_lowest_site_eV": 0.097, "place": "the site above B", "nearest_neighbours_A": "1 B at 2.40", "height_over_the_clean_slab's_outermost_atom_A": 2.47, "most_displaced_atom_of_the_slab": "B, by 0.07 Å", "adatom's_Bader_charge_e": -0.06, "adatom's_Hirshfeld_moment_muB": 0.79, "cell's_moment_muB": 1.0, "highest_filled_and_lowest_empty_level_at_the_sampled_k_points_from_the_vacuum_eV": {"r²SCAN+rVV10": [-5.66, -4.57], "HSE06+D3(BJ)": [-5.67, -4.08]}, "adatom's_rough_share_of_the_motion_along_the_path": 0.98, "atoms_around_the_adatom_A": "Au 0.00 0.00 0.00; B -0.01 -0.01 -2.40; N 1.29 0.74 -2.47; N -1.31 0.74 -2.47; N -0.01 -1.51 -2.47; B 1.28 2.23 -2.47; B 2.57 -0.01 -2.47; B -1.30 2.23 -2.47; B 1.28 -2.24 -2.47; B -2.59 -0.01 -2.47; B -1.30 -2.24 -2.47; N -0.01 2.97 -2.47; N 2.56 -1.50 -2.47; N -2.59 -1.50 -2.47"}}, "clean_surface": {"band_edges_on_a_Γ_centred_3x3_mesh_from_the_vacuum_eV": {"r²SCAN+rVV10": [-6.15, -1.03], "HSE06+D3(BJ)": [-6.68, -0.94]}, "the_same_at_the_k_points_of_the_adatom's_runs,_which_can_miss_the_edges": {"r²SCAN+rVV10": [-6.32, -0.93], "HSE06+D3(BJ)": [-6.86, -0.94]}}, "free_atom": {"moment_muB": {"r²SCAN+rVV10": 1.0, "rev-vdW-DF2": 1.0, "PBEsol": 1.0, "HSE06+D3(BJ)": 1.0}}, "run_times": ["r²SCAN+rVV10 scan of a sheet's lattice constant in the DFT code (2 atoms): 7 s on 8 vCPUs (AMD EPYC).", "r²SCAN+rVV10 relaxation of a clean slab (50 atoms): 43 s on 16 vCPUs (AMD EPYC).", "search for sites and paths on the learned potential PET-MAD-S v1.6.0 (51 atoms): 50 s on 8 vCPUs (Intel Xeon).", "r²SCAN+rVV10 single points that steer the search in the DFT code, 5 runs (51 atoms): 10 to 14 s each on one H100.", "search for sites and paths on the learned potential PET-OMAD-S v1.0.0, corrected to the DFT points so far, 3 runs (51 atoms): 79 to 110 s each on 8 vCPUs (AMD EPYC, Intel Xeon).", "r²SCAN+rVV10 points that settle a minimum, and its search for lower states, in the DFT code (51 atoms): 28 s on one H100.", "r²SCAN+rVV10 points that settle a saddle, and its search for lower states, in the DFT code (51 atoms): 46 s on one H100.", "r²SCAN+rVV10 single point of a clean slab, with the search for lower states, in the DFT code (50 atoms): 9 s on one H100.", "r²SCAN+rVV10 states of a free atom in the DFT code (1 atoms): 33 s on 8 vCPUs (AMD EPYC).", "r²SCAN+rVV10 single point of a clean slab, for its band edges, in the DFT code (50 atoms): 9 s on 32 vCPUs (Intel Xeon).", "r²SCAN+rVV10 single points for the adatom's vibrations in the DFT code, 2 runs (51 atoms): 20 to 23 s each on one H100.", "rev-vdW-DF2 scan of a sheet's lattice constant in the DFT code (2 atoms): 8 s on 8 vCPUs (AMD EPYC).", "rev-vdW-DF2 relaxation of a clean slab, 2 runs (50 atoms): 9 to 13 s each on one H100.", "rev-vdW-DF2 single point of a clean slab, with the search for lower states, in the DFT code (50 atoms): 10 s on one H100.", "rev-vdW-DF2 states of a free atom in the DFT code (1 atoms): 26 s on 8 vCPUs (AMD EPYC).", "rev-vdW-DF2 points that settle a minimum, and its search for lower states, in the DFT code (51 atoms): 22 s on one H100.", "rev-vdW-DF2 points that settle a saddle, and its search for lower states, in the DFT code (51 atoms): 33 s on one H100.", "PBEsol scan of a sheet's lattice constant in the DFT code (2 atoms): 7 s on 8 vCPUs (AMD EPYC).", "PBEsol relaxation of a clean slab, 2 runs (50 atoms): 8 to 12 s each on one H100.", "PBEsol single point of a clean slab, with the search for lower states, in the DFT code (50 atoms): 9 s on one H100.", "PBEsol states of a free atom in the DFT code (1 atoms): 11 s on 8 vCPUs (AMD EPYC).", "PBEsol points that settle a minimum, and its search for lower states, in the DFT code (51 atoms): 22 s on one H100.", "PBEsol points that settle a saddle, and its search for lower states, in the DFT code (51 atoms): 38 s on one H100.", "HSE06+D3(BJ) single point of a clean slab, with the search for lower states, in the DFT code (50 atoms): 18 s on one H100.", "HSE06+D3(BJ) states of a free atom in the DFT code (1 atoms): 36 s on 8 vCPUs (AMD EPYC).", "HSE06+D3(BJ) single point of a clean slab, for its band edges, in the DFT code (50 atoms): 9 s on one H100.", "HSE06+D3(BJ) single points, with the search for lower states, in the DFT code (51 atoms): 33 s on one H100."]}